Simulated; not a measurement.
{"formula": "KNbS2", "space_group": "P6_3/mmc", "property": "point defect", "of": {"defect": "interstitial H"}, "method": {"name": "r²SCAN supercell at one k-point, searched from several starting structures in PBEsol, corrected for its size, and set against HSE06's band edges", "program": "VASP 6.6.1, with our DFT code for the band edges and the permittivity, and pydefect 0.10.1 for the correction", "known_error": "Hydrogen's levels were 0.07 eV from measured ones on average in eight semiconductors; formation energies were 0.5 eV off for Schottky and Frenkel pairs, nearly all in halides, and a like calculation of neutral oxygen vacancies was 0.8 eV off."}, "notes": ["Charges from +1 to −1 were calculated, in a supercell of 72 atoms whose images lie 10.4 Å apart. There, at one mean-value k-point, away from Γ, VASP relaxed ten defect structures with PBEsol, and then, with r²SCAN, the best at each charge that the defect held. A relaxation stops, often at its first step in the second functional, once it is predicted to gain under 4 meV more in the first or 8 meV in the second, and that gain is counted. One that runs out of steps may have up to 50 meV left. The size correction (after Kumagai and Oba) uses a static permittivity of 7.4 to 13.8 by axis.", "H₂ is taken as no richer than at 1000 K and 1 bar, and all else is at 0 K. Steam and hydrogen's other gaseous compounds are counted only as solids at 0 K, so in a crystal that hydrogen reduces easily the true formation energy is higher.", "Only its likeliest places were calculated, so a lower one may have been missed. Only the nearest neighbours are listed, so longer bonds may be left out."], "caution": "Some of these results are doubtful; see the notes after them.", "values": {"host_band_gap_eV": 1.29, "stable_charges": [1, -1], "further_charges_may_be_stable": true, "transition_levels": [{"charges": "+1/-1", "above_valence_band_eV": 0.86, "below_conduction_band_eV": 0.42}], "formation_energy_with_fermi_level_at_valence_band_top_eV": {"+1": 1.02, "0": 1.96, "-1": 2.75}, "formation_energy_with_fermi_level_in_mid_gap_eV": 1.66, "growth_for_these_energies": {"favours_the_defect": "most", "chemical_potentials_from_elements_at_0_K_eV": {"H": -0.71}, "in_equilibrium_with": ["H₂ gas at 1000 K and 1 bar"]}}, "structure": {"cell": {"a": 3.463, "c": 15.542}, "sites": [["K", "2a", 0, 0, 0], ["Nb", "2b", 0, 0, 0.25], ["S", "4f", "1/3", "2/3", 0.1512]], "relaxed_in": "r²SCAN", "starting_structure": "a calculated one from the Materials Project"}, "ground_state": {"method": "r²SCAN", "program": "our DFT code", "energy_above_hull_meV_per_atom": 0, "magnetic_order": "none"}, "notes_on_the_results": {"notes": ["Aligned by the mean electrostatic potential, HSE06's valence-band top lies 0.22 eV below r²SCAN's, and its conduction-band bottom 0.08 eV above r²SCAN's, whose gap is 0.99 eV with the supercell's settings. Unless it is said below, a deep level stays put while those edges move, so its depth changes by that edge's shift.", "The level (+1/−1) takes more than one electron at once, but there the charge 0 lies 0.07 eV higher, so near that a negative U isn't shown.", "At a charge of +1, it has 3 Nb at 1.99 Å. At a charge of −1, it has 3 K at 2.21 Å and 3 S at 2.59 to 2.63 Å.", "At a charge of −1 the defect can capture a hole from the valence-band top, which frees 0.79 eV. Its luminescence isn't settled, since with the atoms held the charge of 0 didn't stay on the defect, so these numbers are only for information. The atoms then rearrange, by 3.9 amu^½ Å in mass-weighted distance, and give 0.75 eV to phonons, so the emission peaks at 0.05 eV. An atom moves by 1.5 Å or more, so that distance is too long if a like site lies nearer. By the forces that set off that motion, the phonons' mean energy is 8 meV, and so the Huang–Rhys factor is 96. That makes the band 0.18 eV wide at half its height in the cold, and 0.46 eV at 300 K. The two states' parabolas cross 0.00 eV up, which is the classical barrier to capture without light. Any error in HSE06's gap passes into these energies. This capture is at the level (0/−1), 0.79 eV above the valence-band top and 0.50 eV below the conduction-band bottom. That isn't among the levels above, since the state at a charge of 0 misses being stable by 0.07 eV where it comes nearest. In that state, with one unpaired electron and 69% of the atoms' spin on two Nb, it has 3 Nb at 1.97 to 2.05 Å.", "Another form of this crystal is 5 meV per atom lower, so this one may be unstable to a distortion that this supercell can't hold.", "The remaining notes are on the crystal's structure and ground state.", "At its size, the gap in r²SCAN is typically 20 to 40% too narrow, by our tests, and can be under half the real one."]}, "run_times": {"this_property": ["Our DFT code, r²SCAN single point (8 atoms, 98 k-points): 5 s on 4 vCPUs (Intel Xeon).", "Our DFT code, HSE06 single point with band energies (8 atoms, 128 k-points, bands at 5 k-points): 59 s on 16 vCPUs (Intel Xeon).", "Our DFT code, r²SCAN single point with band energies (8 atoms, 162 k-points, bands at 4 k-points): 7 s on 4 vCPUs (Intel Xeon).", "Our DFT code, r²SCAN DFPT Γ-point phonons, permittivity and Born charges with their ground state (8 atoms, 162 k-points, further k-points of its own for the field's response): 16 s on 16 vCPUs (AMD EPYC).", "pydefect, finite-size charge corrections, 11 runs: 2 to 3 s each on 4 vCPUs, summing to 25 s.", "Its runs, timed or not, include those on the perfect crystal, and any on an element, but not those behind its hull of competing phases."]}}